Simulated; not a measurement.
{"formula": "Tl2HgPu3O12", "space_group": "P-1", "property": "Bader charges", "method": {"name": "r²SCAN+U (U = 1 eV on Pu), with Bader's analysis of the density", "program": "our DFT code", "known_error": "In our tests on over 100 crystals, our DFT code's and VASP's mean charges of an element differed by 0.01 e in the median, and by about 0.3 e at most, in perchlorates, where our DFT code's match a calculation with all the electrons."}, "notes": ["Sites are numbered by element in the order of the structure's list, and are given only where an element's atoms differ by 0.05 e or more.", "A Bader charge is not an oxidation state: in a salt it's usually smaller, and in an alloy it also counts how the atoms share the space.", "Our own script averages the atoms' charges, and gives any maximum of the density on a bond between two like atoms of a non-metal or metalloid to those atoms.", "The values leave out spin–orbit coupling.", "The remaining notes are on the crystal's structure and ground state.", "With spin–orbit coupling a gap in r²SCAN+U is usually too narrow, so it needn't be nearer the real one than the gap without.", "r²SCAN+U can choose the wrong magnetic order, or give one to a crystal that really has none.", "With a U, an order of the f orbitals can distort a crystal far more than it really does."], "caution": "The crystal's structure or ground state is in some doubt; see the notes after the results.", "values": {"mean_charges_e": {"Tl": 0.86, "Hg": 1.09, "Pu": 2.78, "O": -0.93}, "charges_of_unlike_sites_e": {"O1": -0.8, "O2": -0.8, "O3": -1.03, "O4": -0.97, "O5": -0.96, "O6": -1.0}, "mean_basin_volumes_Å3": {"Tl": 33.7, "Hg": 20.4, "Pu": 13.6, "O": 15.6}}, "structure": {"cell": {"a": 7.277, "b": 7.463, "c": 7.629, "alpha": 63.1, "beta": 64.7, "gamma": 65.73}, "sites": [["Tl", "2i", 0.4663, 0.3389, 0.2901], ["Hg", "1a", 0, 0, 0], ["Pu", "1b", 0, 0, 0.5], ["Pu", "1c", 0, 0.5, 0], ["Pu", "1d", 0.5, 0, 0], ["O", "2i", 0.0246, 0.5806, 0.1736], ["O", "2i", 0.0994, 0.165, 0.5222], ["O", "2i", 0.1149, 0.738, 0.7604], ["O", "2i", 0.3148, 0.9597, 0.8798], ["O", "2i", 0.32, 0.9025, 0.2731], ["O", "2i", 0.3313, 0.2957, 0.9791]], "relaxed_in": "r²SCAN+U (U = 1 eV on Pu)", "starting_structure": "a calculated one from the Alexandria database"}, "ground_state": {"method": "r²SCAN+U", "program": "our DFT code", "energy_above_hull_meV_per_atom": 196, "magnetic_order": "ferrimagnetic", "kind_of_order_is_decided_in_this_method": false}, "notes_on_the_results": {"notes": ["The remaining notes are on the crystal's structure and ground state.", "The crystal's relaxation began in space group R-3m with 18 atoms in the primitive cell, and didn't keep that symmetry.", "The ground state's moments on plutonium are the spins alone, without the orbital moments that spin–orbit coupling brings. The real moments on plutonium, and their order, may be quite different, or they may vanish.", "The magnetic order is undecided, since the lowest states are too close to rank with confidence."]}, "run_times": {"this_property": ["Our DFT code, r²SCAN+U single point with Bader charges (18 atoms, 144 k-points, spin-polarised): 2.0 min on 16 vCPUs (Intel Xeon)."]}}